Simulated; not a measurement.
{"formula": "Cs2AgBiCl6", "space_group": "Fm-3m", "property": "relaxed structure and ground state", "method": {"name": "r²SCAN", "program": "dft", "spin_orbit_shift_from": {"band gap": "r²SCAN+SOC", "formation energy": "r²SCAN+SOC"}, "in_general": "The crystal is relaxed with density functional theory in a plane-wave PAW code, using r²SCAN, a meta-GGA functional, with spin. DFT starts from a learned potential's guess (PET-MAD or PET-OMat) where that lies near the starting structure, and from the starting structure too where the guess goes far. A few collinear magnetic orders are tried wherever a moment survives, and the relaxation keeps the starting symmetry unless such an order lowers it. All this is at 0 K, for perfectly ordered crystals, without zero-point energy, spin–orbit coupling, a Hubbard U or long-range dispersion forces."}, "structure": {"cell": {"a": 10.818}, "sites": [["Cs", "8c", 0.25, 0.25, 0.25], ["Ag", "4a", 0, 0, 0], ["Bi", "4b", 0.5, 0.5, 0.5], ["Cl", "24e", 0.2495, 0, 0]], "relaxed_in": "r²SCAN", "starting_structure": "a measured one from the Crystallography Open Database", "before_relaxation": {"space_group": "Fm-3m", "cell": {"a": 10.793}, "sites": [["Cs", "8c", 0.25, 0.25, 0.25], ["Ag", "4a", 0, 0, 0], ["Bi", "4b", 0.5, 0.5, 0.5], ["Cl", "24e", 0.2522, 0, 0]]}}, "values": {"volume_Å3_per_atom": 31.65, "density_g_per_cm3": 4.17, "formation_energy_eV_per_atom": -1.591, "cohesive_energy_eV_per_atom": 3.02, "band_gap_eV": 2.2, "least_direct_gap_eV": 3.18, "formation_energy_with_spin_orbit_eV_per_atom": -1.548, "band_gap_with_spin_orbit_eV": 1.79, "magnetic_order": "none"}, "measured": ["Measured at an unlisted temperature: a = 10.793 Å (Gao et al., RSC Advances, 2024; COD 7249637). The relaxed volume is 0.7% larger. In the measured cell, the relaxed fractional coordinates put every atom within 0.03 Å of its measured place."], "notes_on_the_results": {"notes": ["Relaxed Cs₂AgBiCl₆: space group Fm-3m, 10 atoms in the primitive cell, 31.65 Å³ per atom, 4.17 g/cm³", "Neighbours: Cs has 12 Cl at 3.82 Å [CsCl₁₂ cuboctahedron]. Ag has 6 Cl at 2.70 Å [AgCl₆ octahedron]. Bi has 6 Cl at 2.71 Å [BiCl₆ octahedron]. Cl has 1 Ag at 2.70 Å, 1 Bi at 2.71 Å (Ag–Cl–Bi 180°) and 4 Cs at 3.82 Å.", "Formation energy: −1.591 eV per atom, from bcc Cs (space group Im-3m), fcc Ag (space group Fm-3m), rhombohedral Bi (space group R-3m) and Cl₂ molecules.", "Magnetism: no moments survive from a start with parallel spins.", "Band gap (r²SCAN): 2.20 eV, indirect, from X to L. The least direct gap is 3.18 eV, at a point near k = (0.76, 0.5, 0.24). Here k is in the reciprocal axes of the conventional cell.", "Band gap in r²SCAN, with spin–orbit coupling: 1.79 eV, against 2.20 eV without it. With it the least direct gap is 2.23 eV.", "In r²SCAN the coupling raises the formation energy by 0.043 eV per atom, to −1.548."]}, "run_times": {"this_calculation": ["r²SCAN single point, 3 runs (10 atoms): from 2 s (3×3×3 k-mesh) to 8 s (3×3×3 k-mesh, spin-polarised) on 4 vCPUs, summing to 16 s.", "r²SCAN relaxation (10 atoms, 3×3×3 k-mesh, 3 steps): 9 s on 4 vCPUs (Intel Xeon).", "r²SCAN single point with band energies, 3 runs (10 atoms, 3×3×3 k-mesh): from 5 s (bands at 22 k-points) to 7 s (bands at 15 k-points) on 4 vCPUs, summing to 18 s.", "r²SCAN+SOC single point with band energies (10 atoms, 3×3×3 k-mesh, bands at 7 k-points): 45 s on 4 vCPUs (Intel Xeon).", "r²SCAN+SOC single point with band energies (10 atoms, 3×3×3 k-mesh, with a search for the band edges over many further k-points): 36 s on 16 vCPUs (AMD EPYC).", "Together these used 15 vCPU-minutes."]}}